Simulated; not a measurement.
{"formula": "CuInPuS3", "space_group": "Cmcm", "property": "band gap", "method": {"name": "HSE06, without phonons or spin–orbit coupling", "program": "dft", "known_error": "We have no test on such magnets, and in our tests on four magnetic dioxides of actinides HSE06 missed the measured gap by 0.3 eV on average."}, "notes": ["Whether the gap is direct is judged in the zone of the magnetic cell, which is twice as large as the crystal's primitive cell and folds its bands.", "Spin–orbit coupling, which is left out, splits a partly filled f shell, and may change this gap markedly.", "The remaining notes are on the crystal's structure and ground state.", "A partly filled 5f shell has several states in r²SCAN, and a calculation can end in one that is up to 0.1 eV per atom above the lowest, with another gap and another ranking of the magnetic orders.", "r²SCAN puts the filled 5f levels of plutonium too high and the empty ones too low, so the real gap may be much wider than r²SCAN's.", "r²SCAN can choose the wrong magnetic order, or give one to a crystal that really has none."], "caution": "The crystal's structure or ground state is in some doubt; see the notes after the results.", "structure": {"cell": {"a": 3.97, "b": 13.733, "c": 10.319}, "sites": [["Cu", "4c", 0, 0.4646, 0.25], ["In", "4c", 0, 0.7454, 0.25], ["Pu", "4a", 0, 0, 0], ["S", "4c", 0, 0.0614, 0.25], ["S", "8f", 0, 0.3755, 0.0627]], "relaxed_in": "r²SCAN", "starting_structure": "a calculated one from the Alexandria database"}, "values": {"band_gap_eV": 0.61, "gap_type": "indirect", "least_direct_gap_eV": 1.2, "band_gap_with_spin_orbit_eV": null}, "ground_state": {"method": "r²SCAN", "program": "dft", "energy_above_hull_meV_per_atom": 118, "band_gap_eV": 0.19, "band_gap_with_spin_orbit_eV": 0.2, "magnetic_order": "antiferromagnetic", "kind_of_order_is_decided_in_this_method": false}, "notes_on_the_results": {"notes": ["HSE06 with spin–orbit coupling isn't set up here for magnets. The change that the coupling makes in r²SCAN would leave a gap of 0.62 eV, but what it does to this partly filled shell there needn't hold in HSE06.", "The remaining notes are on the crystal's structure and ground state.", "The ground state's moments on plutonium are the spins alone, without the orbital moments that spin–orbit coupling brings. The real moments on plutonium, and their order, may be quite different, or they may vanish.", "The magnetic order is undecided, since the lowest states are too close to rank with confidence.", "The ground state's band edges weren't searched for again with spin–orbit coupling, so its gap with that may be too wide.", "A run with spin–orbit coupling can settle in several states, so it was started both afresh and from the saved density of a run without the coupling. The start from the density gives the values with the coupling, since it ended 63 meV per Pu atom below the fresh start, which had no gap, or one under 0.05 eV. These starts can't rule out a still lower state. Each run that read the density was on the DFT code, and its time includes a repeat of the run that saved it."]}, "run_times": {"this_property": ["HSE06 single point with band energies, 2 runs (24 atoms, 12 k-points, bands at 5 k-points, spin-polarised): 7.9 to 15 min each on 32 vCPUs (AMD EPYC).", "PBEsol+U single point, 2 runs (24 atoms, 6 k-points, spin-polarised): 17 to 26 s each on 4 vCPUs (AMD EPYC).", "PBEsol+U search for the lowest filling of the orbitals (24 atoms, 6 k-points, spin-polarised, light settings): 3.4 min on 4 vCPUs (AMD EPYC).", "Together these used 12 vCPU-hours."]}}